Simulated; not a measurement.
{"formula": "InGaVF6", "space_group": "P312", "property": "piezoelectric response", "method": {"name": "r²SCAN+U (U = 1 eV on V), from the Berry phases and stresses of strained cells, the Born charges and the vibrations at Γ, at 0 K, with those charges from Berry phases, and with the electronic permittivity in HSE06, in its magnetic order and averaged over that order's domains", "program": "dft", "known_error": "In our tests of r²SCAN on three crystals like wurtzite, d₃₃ was 2 to 20% from the measured one, and a soft crystal's coefficients, or those whose electrons' and atoms' parts largely cancel, can be much further off; none of those tests was on a magnet."}, "notes": ["Perturbation theory here doesn't take r²SCAN with spin, so the electronic permittivity, on which k² and g rest in part, is HSE06's. In our tests HSE06's electronic permittivity was 5% below the measured one in MnO, and 7 to 25% below PBEsol+U's in four oxides.", "The coefficients are the independent ones of one structural domain, in Voigt's notation, with x along a and y in the plane of a and b. e is for a held strain, and d for a free crystal. Both change sign in the inverted crystal.", "The remaining notes are on the crystal's structure and ground state.", "In our tests on five chlorides and bromides, the gap in r²SCAN with a U was up to 1.5 eV too narrow. We have tested no fluoride, whose gap may be several eV too narrow.", "r²SCAN+U can choose the wrong magnetic order, or give one to a crystal that really has none."], "caution": "Some of these results are doubtful; see the notes after them.", "structure": {"cell": {"a": 5.356, "c": 5.915}, "sites": [["In", "1a", 0, 0, 0], ["Ga", "1d", "1/3", "2/3", 0.5], ["V", "1f", "2/3", "1/3", 0.5], ["F", "6l", 0.0262, 0.384, 0.3212]], "relaxed_in": "r²SCAN+U (U = 1 eV on V)", "starting_structure": "a calculated one from the Alexandria database"}, "values": {"largest_longitudinal_e_C_per_m2": 0.05, "largest_longitudinal_d_pC_per_N": 1.4, "largest_shear_d_pC_per_N": 3.3, "size_of_hydrostatic_d_pC_per_N": 0.0, "largest_longitudinal_g_mV_m_per_N": 19.8, "largest_thickness_coupling_k2_percent": 0.0, "largest_shear_thickness_coupling_k2_percent": 0.3, "largest_clamped_film_e31f_C_per_m2": 0.1, "largest_harvesting_figure_GPa": 0.13, "e_C_per_m2": {"e14": -0.03, "e22": -0.05}, "d_pC_per_N": {"d14": -2.5, "d22": -1.4}, "elastic_constants_GPa": {"C11": 78.1, "C12": 47.1, "C13": 26.4, "C33": 40.7, "C44": 10.0, "C15": 3.3}}, "ground_state": {"method": "r²SCAN+U", "program": "dft", "energy_above_hull_meV_per_atom": 40, "magnetic_order": "antiferromagnetic", "kind_of_order_is_decided_in_this_method": false}, "notes_on_the_results": {"notes": ["The longitudinal e is largest in size along the lattice's [1 −1 0], at −0.05 C/m². Of that, 0.00 comes from the electrons with the atoms held, and −0.05 from the atoms' shifts, to which the vibration at 217 cm⁻¹ (89% F, by kinetic energy) gives −0.10.", "A plate's most nearly longitudinal thickness vibration has a coupling k² of under 0.1%, however the plate is cut. A shear thickness vibration's k² is up to 0.3%, with the normal along (x, y, z) = (−0.99, 0.00, 0.16). Its motion is along (x, y, z) = (0.00, 1.00, 0.00), with an e of 0.06 C/m² in size and a stiffness at zero field of 16.4 GPa. The static permittivity along that normal is 8.3.", "In a film that its substrate holds in the plane, the transverse coefficient e₃₁,f, which is the charge on its faces for a stretch in the plane, is up to 0.10 C/m² in size, with the film's normal along the lattice's [1 −1 0]. With that normal, e₃₁,f is +0.10 C/m² for a stretch along (x, y, z) = (0.46, 0.80, −0.37), against 0.00 for one across that. Of the +0.10, +0.01 comes from the electrons with the atoms held, and +0.09 from the atoms' shifts, to which the vibration at 217 cm⁻¹ (89% F, by kinetic energy) gives +0.16. The harvesting figure e₃₁,f²/ε is up to 0.13 GPa, with the normal along the lattice's [1 −1 0], where the film's relative permittivity is 8.1.", "In size, the largest longitudinal d is 1.4 pC/N, along the lattice's [1 −1 0]. The largest voltage coefficient g of a plate with electrodes on its faces, which is d over the free crystal's permittivity, both along its normal, is 19.8 mV m/N, along the lattice's [1 −1 0]. The largest shear coefficient of any cut is 3.3 pC/N in size, with the field along (x, y, z) = (−0.94, 0.00, 0.35), and the shear in a plane that contains the field. The crystal isn't polar, so an equal pressure on all sides gives no polarisation.", "No total e here reaches 0.1 C/m², and two programs' values can differ by 0.02 C/m², so e and the figures that follow from it are rough.", "For comparison, the crystal was relaxed again and calculated wholly in PBEsol, with a U of 2.4 eV on V. Its volume there is 0.8% smaller. Its gap on the k-mesh is then 2.01 eV. That gives a largest longitudinal e of 0.02 C/m² and d of 0.1 pC/N. That relaxation, and any run in PBEsol with phonons or Berry phases, count in this record's times, but not in its values.", "The remaining notes are on the crystal's structure and ground state.", "The magnetic order is undecided, since the lowest states are too close to rank with confidence.", "The gap depends on the order: in r²SCAN+U and on the same k-points, another state, with a net moment of 3.0 μB per formula unit, has a gap that is 0.07 eV narrower."]}, "run_times": {"this_property": ["r²SCAN+U finite-difference Γ-point phonons with their ground state (18 atoms, 45 k-points, spin-polarised): 4.1 min on 16 vCPUs (AMD EPYC).", "r²SCAN+U single point with Berry-phase polarisation, 37 runs (18 atoms, spin-polarised): from 17 s (5×5×5 k-mesh) to 86 s (6×6×6 k-mesh) on 16 vCPUs, summing to 32 min.", "HSE06 single point (18 atoms, 18 k-points, spin-polarised): 36 s on 16 vCPUs (AMD EPYC).", "HSE06 DFPT permittivity and Born charges with their ground state (18 atoms, 18 k-points, further k-points of its own for the field's response, spin-polarised): 2.8 min on 32 vCPUs (AMD EPYC).", "PBEsol+U single point (18 atoms, 36 k-points, spin-polarised): 15 s on 4 vCPUs (AMD EPYC).", "PBEsol+U relaxation, 2 runs (18 atoms, spin-polarised): 19 s (36 k-points, 6 steps) and 21 s (147 k-points, 2 steps) on 16 vCPUs (AMD EPYC).", "PBEsol+U single point with band energies, 2 runs (18 atoms, 147 k-points, spin-polarised): 26 s (bands at 15 k-points) and 34 s (bands at 80 k-points) on 16 vCPUs (AMD EPYC).", "PBEsol+U DFPT Γ-point phonons, permittivity and Born charges with their ground state (18 atoms, 45 k-points, further k-points of its own for the field's response, spin-polarised): 2.3 min on 16 vCPUs (AMD EPYC).", "PBEsol+U single point with Berry-phase polarisation, 9 runs (18 atoms, 150 k-points, spin-polarised): 18 to 34 s each on 16 vCPUs (AMD EPYC), summing to 3.8 min.", "Together these used 13 vCPU-hours."]}}